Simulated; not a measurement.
{"formula": "Al8SbAs7", "space_group": "F-43m", "property": "vacancy", "of": {"defect": "As vacancy", "site": ["As", "24g", 0.5004, 0.25, 0.25], "charge": 0}, "method": {"name": "r²SCAN supercell, relaxed in a fixed cell", "program": "dft", "known_error": "In 25 pure metals the vacancy's energy was 0.3 eV from the measured one on average and up to 1.1 eV off, and five vacancies other than O's in compounds with a gap were 0.2 to 1.1 eV too low; no alloy or metallic compound was checked, and of magnetic compounds only two oxides, whose O vacancies were 0.3 and 0.9 eV too high."}, "notes": ["It is in a supercell of 64 atoms that repeats every 11.5 Å.", "In the compound the chemical potential of As is at most its element's, and wherever it is lower, the vacancy costs less by as much.", "Only the neutral defect was calculated, though in a crystal with a gap a charged one may cost less.", "An element's sites are numbered in the order in which the structure lists them.", "The values leave out spin–orbit coupling.", "The remaining notes are on the crystal's structure and ground state.", "The gap in r²SCAN is typically 20 to 30% too narrow, by our tests.", "With spin–orbit coupling a gap in r²SCAN is usually too narrow, so it needn't be nearer the real one than the gap without."], "structure": {"cell": {"a": 11.485}, "sites": [["Al", "16e", 0.13, 0.13, 0.13], ["Al", "16e", 0.6246, 0.6246, 0.6246], ["Sb", "4a", 0, 0, 0], ["As", "4b", 0.5, 0.5, 0.5], ["As", "24g", 0.5004, 0.25, 0.25]], "relaxed_in": "r²SCAN", "starting_structure": "an ordered model of a disordered alloy, made by putting other elements into a structure from the Materials Project or the Crystallography Open Database and relaxing it with the learned potential PET-OMat"}, "values": {"formation_energy_with_its_atom_put_in_its_element_eV": 4.2, "the_same_with_no_atom_moved_eV": 4.82, "element_as": "black As (space group Cmce, not its usual form)", "change_of_net_moment_muB": 1.0}, "ground_state": {"method": "r²SCAN", "program": "dft", "energy_above_hull_meV_per_atom": 20, "magnetic_order": "none"}, "notes_on_the_results": {"notes": ["Of the sites that DFT relaxed, the cheapest is As2.", "Relaxing moves the nearest atoms: 4 Al by between 0.37 Å inwards and 0.08 Å outwards. The only distance that shortens by 0.4 Å or more, to under 3.6 Å, is Al–Al, from 3.90 to 2.85 Å.", "The crystal's gap in r²SCAN is 1.38 eV, and the vacancy leaves 1.0 electrons in it, about 0.6 eV above the valence band.", "A learned potential (PET-OMat) gave DFT its first guesses, and found no other low minimum by pushing the atoms around this vacancy. From the undistorted crystal, DFT reached the same energy. Also relaxed: As1, 0.69 eV higher (its largest move is Al's 0.17 Å and its highest filled level lies about 1.0 eV above the valence band)."]}, "run_times": {"this_property": ["The learned potential PET-OMat, relaxations of a supercell with a vacancy (63 atoms, 2 defect positions): 41 s on 16 vCPUs (AMD EPYC).", "r²SCAN relaxation in a fixed cell, 7 runs (4 k-points): from 13 s (63 atoms, 4 steps) to 42 s (63 atoms, spin-polarised, 6 steps) on 16 vCPUs (AMD EPYC), summing to 3.0 min.", "r²SCAN single point, 6 runs (63 atoms, spin-polarised): from 19 s (4 k-points) to 71 s (3×3×3 k-mesh) on 16 vCPUs (AMD EPYC), summing to 3.1 min.", "r²SCAN single point, 4 runs: from 14 s (16 atoms, 108 k-points) to 57 s (63 atoms, 4 k-points, spin-polarised) on 4 vCPUs (AMD EPYC), summing to 2.6 min.", "Together these used 2.0 vCPU-hours.", "Its runs, timed or not, include those on the perfect crystal, but not any shared ones behind its element's energy."]}}